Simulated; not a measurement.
{"formula": "Rh3Pt3Zn2", "space_group": "Pmmm", "property": "optical response and colour of a metal", "method": {"name": "r²SCAN", "program": "dft", "known_error": "In our tests on 21 metals, its reflectance near 633 nm missed the measured one by 4 percentage points in the median, but by 19 to 28 in copper, TiN and AuAl₂, and in an earlier test by 38 in VN."}, "notes": ["The spectrum is that of independent particles, without local fields or spin–orbit coupling. The free electrons' damping isn't calculated, but taken as 0.1 eV. The transitions between bands are smeared by 0.1 eV, and their lifetimes, which would smooth peaks and dips, are left out.", "A reflectance is a flat surface's at normal incidence, and the colour is that of its mirror reflection in daylight. They and ε are means over polarisations. The film is free-standing and has that mean ε, and the sunlight is AM1.5G. The sphere is far smaller than the wavelength, and a value for a range is a mean over photon energy.", "The lowest plasmon is taken as the first energy at which ε₁ rises through zero with an ε₂ under 2, or under 5 if that zero is sharp. The strongest peak of energy loss can lie far higher. Over 8 eV ε₁ often grazes zero, so the plasmon can be many eV wide, and another zero could have counted. Its energy hasn't been tested against measurement."], "structure": {"cell": {"a": 3.803, "b": 3.836, "c": 7.798}, "sites": [["Rh", "1a", 0, 0, 0], ["Rh", "2r", 0, 0.5, 0.2466], ["Pt", "1c", 0, 0, 0.5], ["Pt", "1f", 0.5, 0.5, 0], ["Pt", "1h", 0.5, 0.5, 0.5], ["Zn", "2s", 0.5, 0, 0.2472]], "relaxed_in": "r²SCAN", "starting_structure": "a calculated one from the Alexandria database"}, "values": {"unscreened_plasma_energy_of_free_electrons_eV": 5.54, "least_unscreened_plasma_energy_over_polarisations_eV": 5.02, "polarisation_of_plasmon_and_onset": "along a", "lowest_plasmon_eV": 20.32, "interband_onset_eV": null, "reflectance_percent": {"450 nm": 63, "550 nm": 75, "633 nm": 78, "650 nm": 78}, "permittivity_at_633_nm": {"ε1": -24, "ε2": 23}, "interband_ε2": {"0.5 eV": 109, "0.75 eV": 66, "1 eV": 60, "1.25 eV": 55, "1.5 eV": 44, "2 eV": 21, "3 eV": 11, "5 eV": 5.5}, "plasmonic_quality_−ε1/ε2_at_633_nm": 1.1, "colour_CIELAB": {"L*": 89, "a*": -1, "b*": 9, "C*": 9}, "sunlight_absorbed_by_an_opaque_piece_percent": 25, "daylight_through_a_10_nm_film_percent": 21, "width_of_hyperbolic_range_eV": 0.0, "absorption_of_a_small_sphere_in_water_um2_per_um3": {"400 to 700 nm": 15, "700 to 1350 nm": 2.4}, "mean_interband_ε2_from_800_to_2500_nm": 62}, "ground_state": {"method": "r²SCAN", "program": "dft", "energy_above_hull_meV_per_atom": 59, "magnetic_order": "none"}, "notes_on_the_results": {"notes": ["The free electrons' plasma energy is 5.54 eV (5.8 along a, 5.7 along b and 5.0 along c). The plasmon is given for light polarised along a, where the crystal conducts best. That polarisation's ε₁ first rises through zero at 7.04 eV, but with an ε₂ of 3.7 that is too damped to count as a plasmon. With such a loss a zero counts only if its width is under a fifth of its energy, and this one's width is 6.26 eV. The lowest zero that is sharp, or has little loss, is the plasmon at 20.32 eV.", "For light polarised along a, the ε₂ of the transitions between bands is already over 1 at 0.3 eV, the lowest energy that is looked at, so no onset is given. A clear window, in which it stays under 1 just above the plasmon, is looked for only where the plasmon lies under 5 eV.", "At 633 nm, depending on the polarisation, it reflects 78% along a, 79% along b and 76% along c, a contrast of 2 points by the unrounded values.", "The absorption of a small sphere of it in water has no strong, clear peak between 0.5 and 5 eV, but rises to 90 μm² per μm³ by 5 eV. The sphere's plasmon needs ε₁ near −3.5 and a small ε₂.", "From 7.83 eV to 8 eV, the highest that is looked at, ε₁ is negative for one polarisation and positive for another, and that is the widest of several such stretches. But to count as hyperbolic it has to be larger in size than ε₂ in both, and no such range is 0.05 eV wide. Within that stretch it comes nearest at 7.99 eV, where ε is 0.41 + 3.8i along a, 0.06 + 4.0i along b and −0.18 + 4.5i along c."]}, "run_times": {"this_property": ["r²SCAN single point with independent-particle optics (8 atoms, 512 k-points, 132 bands, k·p interpolation between the k-points): 2.1 min on 4 vCPUs (AMD EPYC)."]}}